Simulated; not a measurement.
{"formula": "ZrNb3O6", "space_group": "R-3", "property": "dielectric response", "method": {"name": "r²SCAN perturbation theory, at 0 K", "program": "dft"}, "notes": ["In our tests on crystals that have gaps under 1.5 eV and no Pb or Bi, the electronic permittivity was up to 40% off.", "The indices and the reflectance, at normal incidence, hold well below the gap and above the vibrations, and the polarisability is by Clausius and Mossotti's relation. A single permittivity is a mean over directions, and the single index and the reflectance follow from the mean electronic permittivity. The principal indices are listed lowest first, and the birefringence is their spread.", "Tensors have x along a and y in the plane of a and b, and a Born tensor is that of the atom at its site's listed position, with a row for each direction of the field. An element's sites are numbered in the structure's order.", "The listed frequencies are harmonic, at Γ and transverse, with each degenerate set given once. Stability away from Γ wasn't calculated.", "The remaining notes are on the crystal's structure and ground state.", "The gap in r²SCAN is typically 20 to 30% too narrow, by our tests."], "caution": "Some of these results are doubtful; see the notes after them.", "structure": {"cell": {"a": 8.179, "c": 14.559}, "sites": [["Zr", "6c", 0, 0, 0.2232], ["Nb", "18f", 0.0217, 0.2094, 0.4224], ["O", "18f", 0.0219, 0.2042, 0.6722], ["O", "18f", 0.0799, 0.503, 0.8302]], "relaxed_in": "r²SCAN", "starting_structure": "a guess, made by putting other elements into another crystal's structure, and relaxing or resizing it with learned potentials"}, "values": {"static_permittivity": 14.1, "electronic_permittivity": 6.37, "ionic_permittivity": 7.71, "refractive_index": 2.52, "principal_refractive_indices": [2.514, 2.514, 2.545], "birefringence": 0.03, "reflectance_below_the_gap": 0.187, "electronic_polarisability_Å3_per_formula_unit": 21.5, "static_permittivity_tensor": [[14.4, 0, 0], [0, 14.4, 0], [0, 0, 13.5]], "electronic_permittivity_tensor": [[6.32, 0, 0], [0, 6.32, 0], [0, 0, 6.47]], "born_charges_e": [{"site": "Zr", "mean": 6.14, "tensor": [[6.67, 0.08, 0], [-0.08, 6.67, 0], [0, 0, 5.07]]}, {"site": "Nb", "mean": 2.94, "tensor": [[2.07, 0.22, -0.47], [0.39, 3.59, -0.06], [-0.6, -0.43, 3.16]]}, {"site": "O1", "mean": -2.42, "tensor": [[-2.33, 0.89, 1.04], [0.77, -1.55, -0.59], [0.99, -0.46, -3.37]]}, {"site": "O2", "mean": -2.57, "tensor": [[-4.25, -1.75, -0.73], [-1.75, -1.98, -0.68], [-0.91, -0.94, -1.48]]}], "infrared_active_frequencies_cm-1": [185, 203, 235, 239, 273, 277, 305, 315, 370, 370, 408, 421, 447, 449, 511, 541, 640, 753], "permittivity_that_each_adds": [1.12, 0.24, 0.35, 0.05, 0.22, 0.18, 0.25, 0.09, 0.0, 1.0, 0.27, 1.06, 0.03, 0.24, 0.45, 0.66, 1.48, 0.01], "other_optical_frequencies_cm-1": [123, 145, 161, 185, 228, 233, 266, 292, 303, 340, 381, 403, 415, 431, 446, 451, 524, 535, 638, 775], "highest_polar_longitudinal_frequency_cm-1": 775}, "ground_state": {"method": "r²SCAN", "program": "dft", "energy_above_hull_meV_per_atom": 0, "magnetic_order": "none"}, "notes_on_the_results": {"notes": ["The k-mesh may be coarse for the vibrations. It wasn't refined further, since a small error in their forces would change the static permittivity by under 4%.", "The least direct gap is only 1.47 eV in r²SCAN, whose gaps are usually too narrow, so the electronic permittivity and the figures that follow from it may be too large. In our tests r²SCAN's ε∞ was 7% above measurement in GaAs, but 29% in Cu₂O, whose band edge has d states.", "Of the 7.71 that the ions add to the mean permittivity, 1.48 comes from the vibration at 640 cm⁻¹ (kinetic energy 96% O), 1.12 from that at 185 cm⁻¹ (51% Nb, 39% Zr and 11% O) and 1.06 from that at 421 cm⁻¹ (84% O and 12% Nb). The polar vibrations' mean frequency, weighted by what each adds and taken over inverse squares, is 313 cm⁻¹.", "The lowest optical vibration's kinetic energy is 57% Nb and 41% O, and the highest one's 98% O.", "The structure's symmetry forbids piezoelectricity."], "on_the_method": {"known_error": "In our tests against measurements, in r²SCAN, electronic permittivities over 5, in transition metals' compounds, were typically 16% too high (12 crystals), and static ones under 20 in those compounds were 13% off (10, mostly measured at room temperature)."}}, "run_times": {"this_property": ["r²SCAN DFPT Γ-point phonons, permittivity and Born charges with their ground state (20 atoms, 80 k-points, further k-points of its own for the field's response): 71 s on 16 vCPUs (AMD EPYC)."]}}